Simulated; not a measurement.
{"formula": "Sr2PdZn4Ge3", "space_group": "P-4m2", "property": "electric field gradients and quadrupole couplings", "method": {"name": "r²SCAN", "program": "our DFT code", "known_error": "In our tests on 74 crystals, 83 quadrupole couplings of various elements lay typically 10% from the measured ones, and within 25% four times in five, though small ones can be far off."}, "notes": ["The gradients are for atoms at rest. Vzz is the tensor's principal value of largest size. A coupling is the size of eQVzz/h, for the isotope's tabulated quadrupole moment Q (Stone, IAEA, INDC(NDS)-0833, 2021). A site's number counts its element's sites in the structure's order.", "The gradient at Pd is what is left of large parts that cancel. In our repeats of gradients over 0.3 × 10²¹ V/m² that passed our other checks, our DFT code's and VASP's sizes differed by over a quarter at 3 of 36 sites of Pd and 12 of 55 of Pt."], "caution": "Some of these results are doubtful; see the notes after them.", "values": {"sites": {"Sr": {"Vzz_1e21_V_per_m2": 1.38, "asymmetry": 0.28, "isotope": "87Sr", "quadrupole_coupling_size_MHz": 10.2, "highest_NQR_line_MHz": 1.69}, "Pd": {"Vzz_1e21_V_per_m2": 8.0, "asymmetry": 0.0, "isotope": "105Pd", "quadrupole_coupling_size_MHz": 128, "highest_NQR_line_MHz": 38.3}, "Zn1": {"Vzz_1e21_V_per_m2": -2.35, "asymmetry": 0.0, "Vzz_axis": "along c", "isotope": "67Zn", "quadrupole_coupling_size_MHz": 6.92, "highest_NQR_line_MHz": 2.08}, "Zn2": {"Vzz_1e21_V_per_m2": -1.8, "asymmetry": 0.0, "Vzz_axis": "along c", "isotope": "67Zn", "quadrupole_coupling_size_MHz": 5.32, "highest_NQR_line_MHz": 1.6}, "Zn3": {"Vzz_1e21_V_per_m2": -1.93, "asymmetry": 0.84, "Vzz_axis": "along c (towards a neighbouring Ge)", "isotope": "67Zn", "quadrupole_coupling_size_MHz": 5.7, "highest_NQR_line_MHz": 1.55}, "Ge1": {"Vzz_1e21_V_per_m2": -10.9, "asymmetry": 0.0, "isotope": "73Ge", "quadrupole_coupling_size_MHz": 51.5, "highest_NQR_line_MHz": 8.58}, "Ge2": {"Vzz_1e21_V_per_m2": 1.11, "asymmetry": 0.51, "isotope": "73Ge", "quadrupole_coupling_size_MHz": 5.28, "highest_NQR_line_MHz": 0.861}}}, "structure": {"cell": {"a": 4.335, "c": 10.575}, "sites": [["Sr", "2g", 0, 0.5, 0.2475], ["Pd", "1a", 0, 0, 0], ["Zn", "1c", 0.5, 0.5, 0.5], ["Zn", "1d", 0, 0, 0.5], ["Zn", "2g", 0, 0.5, 0.8731], ["Ge", "1b", 0.5, 0.5, 0], ["Ge", "2g", 0, 0.5, 0.6358]], "relaxed_in": "r²SCAN", "starting_structure": "a calculated one from the Alexandria database"}, "ground_state": {"method": "r²SCAN", "program": "our DFT code", "energy_above_hull_meV_per_atom": 44, "magnetic_order": "none"}, "notes_on_the_results": {"notes": ["At Sr, Pd, Ge1 and Ge2, a coarser mesh of k-points may change the gradient by up to a quarter, or by 0.04 × 10²¹ V/m² where it is small.", "Where the asymmetry is near 1, Vzz's sign and axis say little."]}, "run_times": {"this_property": ["Our DFT code, r²SCAN single point with electric field gradients, 2 runs (10 atoms): 16 s (968 k-points) and 28 s (1,960 k-points) on 16 vCPUs (AMD EPYC)."]}}